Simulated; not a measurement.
{"formula": "RuRh6Ga", "space_group": "P4/mmm", "property": "electric field gradients and quadrupole couplings", "method": {"name": "r²SCAN", "program": "dft", "known_error": "In our tests on 74 crystals, 83 quadrupole couplings of various elements lay typically 10% from the measured ones, and within 25% four times in five, though small ones can be far off."}, "notes": ["The gradients are for atoms at rest. Vzz is the tensor's principal value of largest size. A coupling is the size of eQVzz/h, for the isotope's tabulated quadrupole moment Q (Stone, IAEA, INDC(NDS)-0833, 2021). A site's number counts its element's sites in the structure's order."], "caution": "Some of these results are doubtful; see the notes after them.", "structure": {"cell": {"a": 3.795, "c": 7.615}, "sites": [["Ru", "1a", 0, 0, 0], ["Rh", "1c", 0.5, 0.5, 0], ["Rh", "1d", 0.5, 0.5, 0.5], ["Rh", "4i", 0, 0.5, 0.2451], ["Ga", "1b", 0, 0, 0.5]], "relaxed_in": "r²SCAN", "starting_structure": "a calculated one from the Alexandria database"}, "values": {"sites": {"Ru": {"Vzz_1e21_V_per_m2": -0.49, "asymmetry": 0.0, "isotope": "101Ru", "quadrupole_coupling_size_MHz": 5.47, "highest_NQR_line_MHz": 1.64}, "Rh1": {"Vzz_1e21_V_per_m2": -2.0, "asymmetry": 0.0}, "Rh2": {"Vzz_1e21_V_per_m2": -2.12, "asymmetry": 0.0}, "Rh3": {"Vzz_1e21_V_per_m2": -2.77, "asymmetry": 0.05}, "Ga": {"Vzz_1e21_V_per_m2": 0.15, "asymmetry": 0.0, "Vzz_axis": "along c", "isotope": "69Ga", "quadrupole_coupling_size_MHz": 0.609, "highest_NQR_line_MHz": 0.304}}}, "ground_state": {"method": "r²SCAN", "program": "dft", "energy_above_hull_meV_per_atom": 9, "magnetic_order": "none"}, "notes_on_the_results": {"notes": ["At Ga, a coarser mesh of k-points changes the gradient by 9%.", "By Löwdin's projections, Ga's p orbital along the axis of Vzz holds 0.80 electrons, and the two across it 0.76 each on average. These counts move charge from anions to cations, so they compare only between sites with like neighbours, and to about 0.03 electron. In our tests an imbalance of under 0.2 electron followed the gradient poorly.", "At Ru, Rh1, Rh2 and Rh3, a coarser mesh of k-points may change the gradient by up to a quarter, or by 0.04 × 10²¹ V/m² where it is small."]}, "run_times": {"this_property": ["r²SCAN single point with electric field gradients (8 atoms, 3,584 k-points): 17 s on 16 vCPUs (AMD EPYC).", "r²SCAN single point with electric field gradients (8 atoms, 1,690 k-points): 32 s on 4 vCPUs (AMD EPYC).", "r²SCAN single point (8 atoms, 810 k-points): 23 s on 4 vCPUs (AMD EPYC).", "Together these used 8.2 vCPU-minutes."]}}